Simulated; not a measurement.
{"formula": "KLiPu2O4", "space_group": "Cmcm", "property": "relaxed structure and formation energy", "method": {"name": "r²SCAN+U (U = 1 eV on Pu)", "program": "dft", "known_error": "On 18 oxides and halides of Np and Pu in our tests, each left out of the fit of its elements' energies, it missed measured formation enthalpies by 0.04 eV per atom on average, but, partly against estimated enthalpies, it put some halides 0.05 to 0.27 too low."}, "notes": ["A learned potential took the relaxation's first steps, and DFT finished it. No distortion of lower symmetry was looked for, except any that an order of spins or orbitals brings, so the crystal may be unstable against one.", "The values with spin–orbit coupling rest on a further run, with no atom moved and the spins started along c. All the others leave it out.", "The hull is built from a list of measured and predicted phases of these elements, in the same method. Most of those were relaxed by a learned potential and then loosely by DFT, which in a few left the potential's cell as it was.", "The energies of the metals with a U, and of O₂, F₂ and Cl₂, each have a shift that is fitted to measured formation enthalpies.", "The density takes Pu's mass number as 244.", "A label such as O1 counts that element's sites, in the structure's order.", "The formation energy is relative to bcc K, bcc Li, Pu's fitted energy and O₂'s fitted energy.", "Our list of phases has no other structure of this formula, so none was compared.", "The moments on plutonium are the spins alone, without the orbital moment, which opposes the spin and is usually as large or larger. The real moments on plutonium, and their order, may be quite different, or they may vanish. With five 5f electrons plutonium's real moment is about 1 μB at most, and with six it is zero, so a larger spin here doesn't mean a larger real moment.", "Plutonium has no stable isotope, so this crystal is radioactive.", "The formation energy isn't corrected for spin–orbit coupling.", "In our tests on NpO₂ and PuO₂, the gap in r²SCAN+U was 0.9 to 1.4 eV too narrow (against the measured gaps in McCleskey et al., J. Appl. Phys. 113, 013515, 2013).", "With spin–orbit coupling a gap in r²SCAN+U is usually too narrow, so it needn't be nearer the real one than the gap without.", "r²SCAN+U can choose the wrong magnetic order, or give one to a crystal that really has none."], "caution": "Some of these results are doubtful; see the notes after them.", "values": {"formation_energy_eV_per_atom": -2.865, "energy_above_hull_meV_per_atom": 10, "band_gap_eV": 0.89, "gap_is_direct": false, "least_direct_gap_eV": 0.9, "density_g_per_cm3": 7.93, "volume_Å3_per_atom": 15.66, "magnetic_order": "ferromagnetic", "kind_of_order_is_decided_in_this_method": true, "net_moment_μB_per_formula_unit": 10.0, "band_gap_with_spin_orbit_eV": 0.64, "dimensions_of_bonding": 3, "is_polar": false, "nearest_neighbours_Å": {"Li–O": 1.91, "Pu–O": 2.31, "K–O": 2.91}, "neighbours": {"K": "8 O (2 at 2.91, 4 at 3.06 and 2 at 3.17 Å) [1 more O at 3.66 Å]", "Li": "4 O (2 at 1.91 and 2 at 2.06 Å) [LiO₄ tetrahedron, angles 103 to 127°]", "Pu": "6 O at 2.31 to 2.46 Å [PuO₆ octahedron, angles 80 to 99°]", "O1": "4 Pu at 2.46 Å and 2 K at 3.17 Å", "O2": "2 Li at 2.06 Å (121° apart), 2 Pu at 2.31 Å and 2 K at 2.91 Å", "O3": "1 Li at 1.91 Å, 3 Pu (2 at 2.35 and 1 at 2.37 Å) and 2 K at 3.06 Å"}, "shortest_distances_of_other_pairs_Å": {"Li–Pu": 2.95, "K–Li": 3.19, "Pu–Pu": 3.39, "K–K": 3.58, "Li–Li": 3.58, "K–Pu": 3.94}, "lowest_mixture_of_other_formulas": [{"formula": "KPuO2", "space_group": "R-3m", "share_of_atoms": 0.5, "formation_energy_eV_per_atom": -2.793, "structure_is_from": "Alexandria"}, {"formula": "Pu2O3", "space_group": "Ia-3", "share_of_atoms": 0.312, "formation_energy_eV_per_atom": -3.512, "structure_is_from": "the Materials Project"}, {"formula": "Li2O", "space_group": "Fm-3m", "share_of_atoms": 0.188, "formation_energy_eV_per_atom": -2.031, "structure_is_from": "the Materials Project"}], "energy_above_that_mixture_meV_per_atom": 10}, "structure": {"cell": {"a": 3.58, "b": 11.907, "c": 11.753}, "sites": [["K", "4c", 0, 0.0989, 0.25], ["Li", "4c", 0, 0.8211, 0.25], ["Pu", "8f", 0, 0.3693, 0.0568], ["O", "4a", 0, 0, 0], ["O", "4c", 0, 0.4061, 0.25], ["O", "8f", 0, 0.2499, 0.6045]], "relaxed_in": "r²SCAN+U (U = 1 eV on Pu)", "before_relaxation": {"source": "a calculated one from the Alexandria database", "space_group": "Cmcm", "cell": {"a": 3.555, "b": 11.804, "c": 11.713}, "sites": [["K", "4c", 0, 0.0957, 0.25], ["Li", "4c", 0, 0.821, 0.25], ["Pu", "8f", 0, 0.3682, 0.0558], ["O", "4a", 0, 0, 0], ["O", "4c", 0, 0.4022, 0.25], ["O", "8f", 0, 0.2511, 0.6023]]}}, "notes_on_the_results": {"notes": ["Through its 4 O, Li shares edges with 4 Pu, and corners with 2 Li (Li–O–Li 121°) and 2 Pu. Through its 6 O, Pu shares edges with 2 Li and 5 Pu, and corners with 1 Li and 3 Pu (Pu–O–Pu 158 to 180°). That count leaves out K.", "An order of the f orbitals shifts atoms by up to 0.04 Å, which is averaged out in the structure that is given. Before that averaging, half of Pu has 6 O at 2.31 to 2.50 Å and half has 6 O at 2.32 to 2.45 Å.", "Occupations of the f shells' natural orbitals, out of 1 for each spin, with U = 1 eV on Pu: Pu, majority 0.99 × 2, 0.98 × 2, 0.97, 0.10, 0.08 and minority 0.05 × 2, 0.04, 0.02 × 3, 0.00. These 5f orbitals are found without spin–orbit coupling, which would mix them, so the real states are combinations of them.", "The electrons with a U may settle in several states, and this is the lowest that a search found in this cell. The orbitals with a U have less symmetry than the starting structure, and the atoms were free to follow.", "The band gap is indirect, from a point near k = (0.01, 0.59, 0) to the zone-boundary point k = (0, 1, 0). At their nearest, the two edges' k-points lie 0.22 Å⁻¹ apart. Both edges of the gap belong to the majority spin. The least direct gap within one spin lies at the zone-boundary point k = (0, 1, 0). Here k is in the reciprocal axes of the conventional cell."]}, "run_times": {"relaxation_and_ground_state": ["The learned potential PET-OMat, first guess at the structure, which DFT may not use (16 atoms): 15 s on 4 vCPUs (Intel Xeon).", "r²SCAN+U single point, 6 runs (16 atoms, spin-polarised): from 73 s (24 k-points, light settings) to 12 min (36 k-points) on 4 vCPUs (Intel Xeon), summing to 29 min.", "r²SCAN+U single point, 22 runs (spin-polarised): from 47 s (32 atoms, 40 k-points, light settings) to 6.1 min (16 atoms, 192 k-points) on 16 vCPUs, summing to 46 min.", "r²SCAN+U search for the lowest filling of the orbitals, 3 runs (16 atoms, 12 k-points, spin-polarised, light settings): 59 s to 6.6 min each on 4 vCPUs (Intel Xeon), summing to 11 min.", "r²SCAN+U relaxation, 5 runs (16 atoms, spin-polarised): from 6.5 min (80 k-points, 7 steps) to 14 min (160 k-points, 4 steps) on 16 vCPUs (Intel Xeon), summing to 48 min.", "r²SCAN+U single point with band energies, 4 runs (16 atoms, spin-polarised): from 29 s (48 k-points, bands at 13 k-points) to 4.4 min (160 k-points, bands at 189 k-points) on 16 vCPUs, summing to 12 min.", "r²SCAN+U+SOC single point with band energies, 2 runs (16 atoms, 48 k-points): 6.9 min (bands at 13 k-points) and 33 min (with a search for the band edges over many further k-points) on 16 vCPUs (Intel Xeon).", "Together these used 42 vCPU-hours."]}}